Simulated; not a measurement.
{"compound": "As4O6", "formula": "As4O6", "g_per_mol": 395.7, "smiles": "O1[As]2O[As]3O[As]1O[As](O2)O3", "crystal": "The start is a measured structure (Pertlik, 1978, doi:10.1007/BF01591036; COD 9009784). As it's used here, it's in Fd-3m and is made of molecules, with 2 As4O6 in a primitive cell.", "method": "Plane-wave PAW DFT in VASP 6.6.1, at 520 eV, without spin–orbit coupling. rev-vdW-DF2 relaxed the crystal, with its cell and in its starting symmetry unless a mode at Γ proved clearly unstable, and the free molecule. r²SCAN-D4, r²SCAN+rVV10 and, in all but the dearest crystals, PBE0-D4 are single points on those structures. The compound is taken to stay this crystal and to evaporate whole: melting, other crystal forms, the loss of a ligand and decomposition weren't calculated, so a value doesn't show that it can be sublimed. Each molecule is in a cube that keeps it over 9 Å from its images, with a dipole correction. The crystal's k-mesh is 2×2×2 for its energies, in a primitive cell of 7.8×7.8×7.8 Å. PBE0's exact exchange is cut off at 7 Å in both phases. No larger or smaller molecule was tried in the vapour. Every method shares rev-vdW-DF2's harmonic vibrations. The crystal has no thermal expansion or disorder, which overstates the entropy of sublimation and the pressure. The gas is ideal, with one conformer and any mirror image. Above its melting point the real pressure is the liquid's, which is lower. The vibrations come from finite differences, of 0.015 Å in the gas and 0.015 Å in the crystal, in a cell of 80 atoms at one k-point, with Phonopy and no dipole–dipole correction. Imaginary modes count as real, and none as under 8 cm⁻¹.", "known_errors": ["In a check against measurements, rev-vdW-DF2 met our marks for enthalpies and temperatures, but missed our mark for changes between like compounds. They're mostly halides, carbonyls, cyclopentadienyls and β-diketonates, with no amide or alkoxide. Some vibrations, single points and gases' shapes were redone after its first scores.", "On 69 measured crystals the enthalpy's mean error was 13% in rev-vdW-DF2, 13% in r²SCAN-D4, 19% in r²SCAN+rVV10 and 11% in PBE0-D4, with biases of +8%, +3%, +17% and +3%. Part of that is the measurements', as two of one compound differ by 13% on average, in the 39 that have several. In rev-vdW-DF2 the change between 92 like pairs was off by 14 kJ/mol (81% of its mean size), with the right sign in 40 of the 53 changes of 10 kJ/mol or more.", "On 29, the kelvins at which a measured pressure is reached were off by 8%, 12%, 8% and 12%, in that order of methods, and the pressures by a mean 1.0, 1.6, 1.0 and 1.7 powers of ten. For the 16 metal-organics, hypothetical packings included, log10 of the calculated pressure over the measured one averaged +1.2, +1.9, +0.1 and +2.4, and 9 M(acac)3's entropies of sublimation were 12 to 20% too high, which r²SCAN+rVV10's high enthalpies offset.", "Hypothetical packings were off by 24% in 25 enthalpies and 15% in 6 temperatures, in rev-vdW-DF2. The worst temperature, ZrBr4's, was off by -44%.", "A second DFT program, our DFT code, repeated 44 early crystals' static energies on the same structures. It differed by a mean 1.5% in r²SCAN+rVV10, but was always lower in rev-vdW-DF2: by 4 to 7% for compounds with carbon, and by up to 18% for halides.", "In small crystals, 680 eV (six tested) or finer grids (five) moved the static energies by 0.6% at most. Another 3 Å on the least vacuum and the mesh's least repeat (eleven) moved them by up to 0.3%, or 2% in SbI3. A larger cell for the vibrations moved six crystals' entropies by up to 1.6%, and their lowest optical modes by up to 7%, but in 39 whose first cell had forces of over 0.04 eV/Å it moved the entropy by up to 6%, and in 17 of those a low mode by 10 to 58%. ", "For a random 30 early molecules of over 35 atoms, a longer search of the gas's shapes, from another seed, gained at most 0.6 kJ/mol (0.3% of the static energy). "], "spin": {"net_unpaired_electrons": "0", "about": "No other spin of the crystal's own molecule was calculated."}, "sublimation": [{"change": "As4O6, crystal → As4O6, gas", "static_energy_kJ_per_mol": {"rev-vdW-DF2": 126.3, "r²SCAN-D4": 128.0, "r²SCAN+rVV10": 133.5, "PBE0-D4": 146.2, "range": "19.9 kJ/mol, 15% of their mean size"}, "enthalpy_at_298_K_kJ_per_mol": {"rev-vdW-DF2": 121.8, "r²SCAN-D4": 123.5, "r²SCAN+rVV10": 129.0, "PBE0-D4": 141.7, "range": "19.9 kJ/mol, 15% of their mean size"}, "entropy_at_298_K_and_1_bar_J_per_mol_K": 192, "zero_point_change_kJ_per_mol": -2.2}], "vapour_pressure_over_the_crystal": {"°C": [25, 175, 225, 275], "log10_Pa": {"rev-vdW-DF2": [-6.3, 0.7, 2.1, 3.3], "r²SCAN-D4": [-6.6, 0.5, 2.0, 3.1], "r²SCAN+rVV10": [-7.6, -0.1, 1.4, 2.6], "PBE0-D4": [-9.8, -1.6, 0.1, 1.4], "range": [3.5, 2.3, 2.0, 1.9]}, "K_at_which_it_is_133_Pa_(1_Torr)": {"rev-vdW-DF2": 498, "r²SCAN-D4": 505, "r²SCAN+rVV10": 528, "PBE0-D4": 582, "range": "84 K, 16% of their mean size"}}, "parts_of_the_first_static_energy_kJ_per_mol": {"parting_the_rigid_molecules_in_rev-vdW-DF2": 133.3, "their_relaxing_in_the_gas_in_rev-vdW-DF2": -7.0, "the_D4_term_of_r²SCAN-D4": 60.8, "the_D4_term_of_PBE0-D4": 130.1}, "in_rev-vdW-DF2": {"mean_bonds_Å": {"measured": {"As–O": 1.787}, "relaxed_crystal": {"As–O": 1.835}, "gas": {"As–O": 1.821}}, "crystal": {"density_g_per_cm3": 3.96, "short_contacts_between_molecules_Å": {"As···O": 2.96, "O···O": 2.96, "As···As": 3.91}, "lowest_optical_modes_at_Γ_cm-1": "78 78 78 84 84 84 89 89 89 166 166 179", "space_group": "Fd-3m", "hall_symbol": "F 4d 2 3 -1d", "cell_Å_and_degrees": [10.99, 10.99, 10.99, 90.0, 90.0, 90.0], "fractional_sites": "As 0.3940 0.3940 0.3940; O 0.0000 0.0000 0.3205"}, "gas": {"As4O6": {"search": "The learned potential OrbMol-v2 relaxed 8 shaken starts, with any groups turned, and no other isomer tried. DFT relaxed the shape that it has in the crystal's start, and the potential's lowest. They ended within 0.3 kJ/mol.", "dipole_D": 0.01, "symmetry_within_0.3_Å": {"symmetry_number": 12}, "lowest_modes_cm-1": "172 172 180 180 180 232 232 232 342 342 342 370", "structure_Å": "As 0.529 -0.414 -1.870; As 0.374 1.913 0.386; As 1.038 -1.144 1.250; As -1.941 -0.356 0.234; O 0.777 1.290 -1.277; O 1.349 -1.340 -0.534; O 1.215 0.662 1.408; O -1.215 -0.662 -1.408; O -1.349 1.340 0.534; O -0.777 -1.290 1.277"}}}, "run_times": ["r²SCAN single point on a molecule, to choose its spin, in VASP (10 atoms): 37 s on 16 vCPUs (Intel Xeon).", "rev-vdW-DF2 relaxation of a crystal and its cell in VASP (20 atoms): 95 s on 16 vCPUs (AMD EPYC).", "rev-vdW-DF2 force constants of a crystal by finite differences in VASP (80 atoms): 201 s on 16 vCPUs (AMD EPYC).", "phonons and free energies from the force constants, in Phonopy (20 atoms): 2 s on 4 vCPUs (AMD EPYC).", "single points on a crystal, up to r²SCAN+rVV10, in VASP (20 atoms): 79 s on 16 vCPUs (AMD EPYC).", "single points on a crystal, up to PBE0, in VASP (20 atoms): 379 s on 16 vCPUs (AMD EPYC).", "rev-vdW-DF2 single point on a molecule in its crystal's shape, in VASP (10 atoms): 63 s on 16 vCPUs (AMD EPYC).", "a search of a molecule's shapes, with the learned potential OrbMol-v2 (10 atoms): 16 s on 8 vCPUs (AMD EPYC).", "rev-vdW-DF2 relaxation of a molecule in VASP, 2 runs (10 atoms): 144 to 180 s each on 16 vCPUs (AMD EPYC).", "rev-vdW-DF2 force constants of a molecule by finite differences in VASP (10 atoms): 448 s on 16 vCPUs (AMD EPYC).", "single points on a molecule, up to r²SCAN+rVV10, in VASP (10 atoms): 208 s on 16 vCPUs (AMD EPYC).", "single points on a molecule, up to PBE0, in VASP (10 atoms): 120 s on 16 vCPUs (Intel Xeon)."]}